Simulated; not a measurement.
{"formula": "SrAgTe2", "space_group": "I4/mmm", "property": "relaxed structure and formation energy", "method": {"name": "r²SCAN+rVV10", "program": "dft"}, "notes": ["The values with spin–orbit coupling rest on a further run, with no atom moved. All the others leave it out.", "The hull is built from a list of measured and predicted phases of these elements, in the same method. Most of those were relaxed by a learned potential and then loosely by DFT, which in a few left the potential's cell as it was.", "In our tests the cohesive energies of 22 transition metals missed by 0.4 eV per atom on average, and a compound carries its elements' errors in proportion.", "The states at the Fermi level are averaged over about 0.1 eV.", "A label such as Te1 counts that element's sites, in the structure's order.", "The formation energy is relative to fcc Ag, fcc Sr (ferromagnetic in r²SCAN+rVV10, unlike the real metal; the moments lower that metal by about 8 meV per Sr atom) and trigonal Te.", "Our list of phases has no other structure of this formula, so none was compared."], "values": {"formation_energy_eV_per_atom": -0.988, "energy_above_hull_meV_per_atom": 63, "cohesive_energy_eV_per_atom": 3.52, "band_gap_eV": 0.0, "states_at_fermi_level_per_eV_per_atom": 0.11, "unenhanced_sommerfeld_coefficient_mJ_per_K2_per_mol_of_atoms": 0.27, "density_g_per_cm3": 6.49, "volume_Å3_per_atom": 28.85, "magnetic_order": "none", "formation_energy_with_spin_orbit_eV_per_atom": -0.983, "band_gap_with_spin_orbit_eV": 0.0, "states_at_fermi_level_with_spin_orbit_per_eV_per_atom": 0.11, "dimensions_of_bonding": 3, "is_polar": false, "nearest_neighbours_Å": {"Ag–Te": 2.91, "Te–Te": 3.26, "Sr–Te": 3.33}, "neighbours": {"Ag": "4 Te at 2.91 Å and 4 Ag at 3.26 Å [AgTe₄ tetrahedron, angles 105 to 112°]", "Sr": "8 Te (4 at 3.33 and 4 at 3.49 Å)", "Te1": "4 Te at 3.26 Å and 4 Sr at 3.33 Å", "Te2": "4 Ag at 2.91 Å and 4 Sr at 3.49 Å"}, "shortest_distances_of_other_pairs_Å": {"Ag–Sr": 3.8}, "lowest_mixture_of_other_formulas": [{"formula": "SrTe", "space_group": "Fm-3m", "share_of_atoms": 0.5, "formation_energy_eV_per_atom": -2.04, "structure_is_from": "the Materials Project"}, {"formula": "Ag2Te", "space_group": "P2_1/c", "share_of_atoms": 0.375, "formation_energy_eV_per_atom": -0.081, "structure_is_from": "the Materials Project"}, {"formula": "Te", "share_of_atoms": 0.125}], "energy_above_that_mixture_meV_per_atom": 63}, "structure": {"cell": {"a": 4.61, "c": 21.724}, "sites": [["Ag", "4d", 0, 0.5, 0.25], ["Sr", "4e", 0, 0, 0.1108], ["Te", "4c", 0, 0.5, 0], ["Te", "4e", 0, 0, 0.3319]], "relaxed_in": "r²SCAN+rVV10", "before_relaxation": {"source": "a calculated one from the Alexandria database", "space_group": "Fmmm", "cell": {"a": 6.195, "b": 7.194, "c": 21.852}, "sites": [["Ag", "8f", 0.25, 0.25, 0.25], ["Sr", "8i", 0, 0, 0.1098], ["Te", "8e", 0.25, 0.25, 0], ["Te", "8i", 0, 0, 0.3296]]}}, "notes_on_the_results": {"notes": ["DFT reaches this structure both by itself and after a learned potential has taken the relaxation's first steps. No distortion of lower symmetry was looked for, except any that an order of spins or orbitals brings, so the crystal may be unstable against one.", "The crystal's relaxation began in space group Fmmm with 8 atoms in the primitive cell, and ended within 0.03 Å of the higher symmetry of space group I4/mmm.", "Through its 4 Te, Ag shares edges with 4 Ag and 4 Sr, and corners with 4 Ag (Ag–Te–Ag 105°) and 8 Sr. Through its 8 Te, Sr shares faces with 5 Sr, edges with 4 Ag, and corners with 8 Ag and 8 Sr.", "No lower state came from starting with parallel spins."], "on_the_method": {"known_error": "On compounds with a large volume per atom in our tests, it missed measured formation enthalpies by 0.06 eV per atom and volumes by 1.7% on average. Its competing phases and elements may have used any of our builds. Put on one zero, their energies agreed within 0.13 meV per atom in nine of ten, but about one magnetic run in fifty ended in another state."}}, "run_times": {"relaxation_and_ground_state": ["The learned potential PET-MAD, first guess at the structure, which DFT may not use (8 atoms): 19 s on 4 vCPUs (AMD EPYC).", "r²SCAN+rVV10 single point, 8 runs (8 atoms): from 13 s (144 k-points, light settings) to 35 s (144 k-points, spin-polarised, light settings) on 4 vCPUs (Intel Xeon), summing to 2.8 min.", "r²SCAN+rVV10 single point (8 atoms, 384 k-points): 7 s on 16 vCPUs (AMD EPYC).", "r²SCAN+rVV10 relaxation, 5 runs (8 atoms): from 8 s (189 k-points, 5 steps) to 32 s (384 k-points, 13 steps) on 16 vCPUs, summing to 87 s.", "r²SCAN+rVV10 relaxation (8 atoms, 64 k-points, 4 steps): 13 s on 4 vCPUs (Intel Xeon).", "r²SCAN+rVV10 single point with band energies (8 atoms, 200 k-points, bands at 194 k-points): 12 s on 16 vCPUs (AMD EPYC).", "r²SCAN+rVV10 single point with density of states (8 atoms, 135 k-points, 1,080-point k-mesh for the density of states): 12 s on 16 vCPUs (AMD EPYC).", "r²SCAN+rVV10+SOC single point with density of states (8 atoms, 135 k-points, 1,080-point k-mesh for the density of states): 37 s on 16 vCPUs (AMD EPYC).", "Together these used 55 vCPU-minutes."]}}